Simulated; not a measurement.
{"formula": "Ti2Se3", "space_group": "Cc", "property": "Bader charges", "method": {"name": "r²SCAN, with Bader's analysis of the density", "program": "our DFT code", "known_error": "In our tests on over 100 crystals, our DFT code's and VASP's mean charges of an element differed by 0.01 e in the median, and by about 0.3 e at most, in perchlorates, where our DFT code's match a calculation with all the electrons."}, "notes": ["A Bader charge is not an oxidation state: in a salt it's usually smaller, and in an alloy it also counts how the atoms share the space.", "Our own script averages the atoms' charges, and gives any maximum of the density on a bond between two like atoms of a non-metal or metalloid to those atoms.", "Electrons between the atoms, as in an electride, count as an atom's unless the density has a maximum there.", "The remaining notes are on the crystal's structure and ground state.", "Without a U, r²SCAN can turn an insulating sulfide or selenide with moments into a metal, as r²SCAN did GaV₄S₈ in our tests, though most such metals had no gap in HSE06 either."], "caution": "The crystal's structure or ground state is in some doubt; see the notes after the results.", "values": {"mean_charges_e": {"Ti": 1.6, "Se": -1.06}, "mean_basin_volumes_Å3": {"Ti": 10.1, "Se": 27.1}}, "structure": {"cell": {"a": 10.838, "b": 6.252, "c": 12.517, "beta": 106.76}, "sites": [["Ti", "4a", 0, 0.0851, 0], ["Ti", "4a", 0.0893, 0.0846, 0.266], ["Ti", "4a", 0.1673, 0.4208, 0.4998], ["Ti", "4a", 0.3361, 0.0869, 0.0001], ["Se", "4a", 0.0443, 0.4162, 0.1288], ["Se", "4a", 0.1257, 0.2583, 0.8722], ["Se", "4a", 0.2092, 0.0825, 0.6251], ["Se", "4a", 0.2961, 0.2532, 0.3731], ["Se", "4a", 0.378, 0.4172, 0.1289], ["Se", "4a", 0.4546, 0.2453, 0.8727]], "relaxed_in": "r²SCAN", "starting_structure": "a guess, made by putting other elements into another crystal's structure, and relaxing or resizing it with learned potentials"}, "ground_state": {"method": "r²SCAN", "program": "our DFT code", "energy_above_hull_meV_per_atom": 6, "magnetic_order": "antiferromagnetic", "kind_of_order_is_decided_in_this_method": false}, "notes_on_the_results": {"notes": ["The remaining notes are on the crystal's structure and ground state.", "The crystal lies 6 meV per atom above another structure of this formula, one from OQMD in space group P2_1/m.", "The magnetic order is undecided, since the lowest states are too close to rank with confidence. DFT often gives a metal weak moments that the real one lacks, so this one's may not be real."]}, "run_times": {"this_property": ["Our DFT code, r²SCAN single point with Bader charges (20 atoms, 240 k-points, spin-polarised): 7.8 min on 16 vCPUs (AMD EPYC)."]}}